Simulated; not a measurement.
{"formula": "Si2ON2", "space_group": "Cmc2_1", "property": "point defect", "of": {"defect": "Zr on Si's site"}, "method": {"name": "r²SCAN supercell at one k-point, searched from several starting structures in PBEsol, corrected for its size, and set against HSE06's band edges, with the energies of the states that are stable or nearly so from a larger supercell of 160 atoms", "program": "VASP 6.6.1, with our DFT code for the band edges and the permittivity, and pydefect 0.10.1 for the correction", "known_error": "Twenty-nine levels of Ti to Cu, nearly all in tetrahedral semiconductors, were 0.2 eV from measured ones on average, but both in gaps of over 3.5 eV were 0.8 too high, and localised holes were up to 0.8 eV too deep; formation energies were 0.5 eV off for Schottky and Frenkel pairs, nearly all in halides, and a like calculation of neutral oxygen vacancies was 0.8 eV off; those tests had no larger supercell and no 4d or 5d guest."}, "notes": ["Charges from +2 to −4 were calculated, in a supercell of 80 atoms whose images lie 10.5 Å apart. There, at one mean-value k-point, away from Γ, VASP relaxed 45 defect structures with PBEsol, and then, with r²SCAN, the best at each charge that the defect held. A relaxation stops, often at its first step in the second functional, once it is predicted to gain under 4 meV more in the first or 8 meV in the second, and that gain is counted. One that runs out of steps may have up to 50 meV left. The size correction (after Kumagai and Oba) uses a static permittivity of 5.3 to 6.4 by axis.", "Where Zr has a partly filled d or f shell, its levels are less sure, since r²SCAN misplaces such a shell.", "The remaining notes are on the crystal's structure and ground state.", "The gap in r²SCAN is typically 20 to 30% too narrow, by our tests."], "caution": "Some of these results are doubtful; see the notes after them.", "structure": {"cell": {"a": 8.885, "b": 5.501, "c": 4.856}, "sites": [["Si", "8b", 0.1768, 0.1506, 0], ["O", "4a", 0, 0.2108, 0.0513], ["N", "8b", 0.2183, 0.1241, 0.6552]], "relaxed_in": "r²SCAN", "starting_structure": "a measured one from the Crystallography Open Database"}, "values": {"host_band_gap_eV": 6.61, "stable_charges": [1, 0, -2], "transition_levels": [{"charges": "+1/0", "above_valence_band_eV": 0.52, "below_conduction_band_eV": 6.08, "kind": "hole localised at the defect"}, {"charges": "0/-2", "above_valence_band_eV": 5.46, "below_conduction_band_eV": 1.15}], "formation_energy_with_fermi_level_at_valence_band_top_eV": {"+1": 1.98, "0": 2.5, "-1": 8.1, "-2": 13.41, "-3": 20.15, "-4": 27.49}, "formation_energy_with_fermi_level_in_mid_gap_eV": 2.5, "growth_for_these_energies": {"favours_the_defect": "most", "chemical_potentials_from_elements_at_0_K_eV": {"Zr": -1.93, "Si": -0.03}, "in_equilibrium_with": ["solid Si₃N₄ from the Materials Project", "solid ZrO₂ from the Materials Project"]}, "unpaired_electrons": {"+1": 1, "0": 0, "-2": 0}, "capture_of_a_carrier": {"charge_before": -2, "captures": "hole", "zero_phonon_line_eV": 5.31, "relaxation_energy_eV": 2.95, "mean_phonon_energy_meV": null, "huang_rhys_factor": null, "classical_barrier_to_nonradiative_capture_eV": null, "emission_peak_if_radiative_eV": 2.36, "emission_width_at_300_K_eV": 1.01}}, "ground_state": {"method": "r²SCAN", "program": "our DFT code", "energy_above_hull_meV_per_atom": 0, "magnetic_order": "none"}, "notes_on_the_results": {"notes": ["Aligned by the mean electrostatic potential, HSE06's valence-band top lies 0.71 eV below r²SCAN's, and its conduction-band bottom 0.27 eV above r²SCAN's, whose gap is 5.63 eV with the supercell's settings. Unless it is said below, a deep level stays put while those edges move, so its depth changes by that edge's shift.", "With r²SCAN, VASP also relaxed the states that are stable or nearly so in a larger supercell, of 160 atoms whose images lie 13.2 Å apart, and corrected them likewise. That changed their energies by −0.04 eV at +1 with the hole trapped, −0.08 eV at 0, −0.10 eV at −1, −0.06 eV at −2 and −0.08 eV at −3. The results include those changes, while the structures, the relaxation that follows a capture and any other state's energy are the first cell's. Counting from the valence-band top, the first cell alone gave (+1/0) at 0.56 eV; (0/−2) at 5.45 eV.", "At the level (+1/0) the hole is localised on a single N (one with 3 Si neighbours). Its energy is taken from the orbital that it empties, in the distorted cell with that orbital filled, since r²SCAN would spread it out, and moves with the valence-band top from r²SCAN to HSE06. The level (0/−2) takes more than one electron at once (negative U), and there the charge −1 lies 0.14 eV higher.", "At a charge of 0, it has 1 O at 1.94 Å and 3 N at 2.00 to 2.04 Å, where Si had 1 O at 1.62 Å and 3 N at 1.72 Å. At a charge of −2, it has 1 O at 1.96 Å and 3 N at 2.06 to 2.18 Å, where Si had 1 O at 1.62 Å and 3 N at 1.72 Å, and lies 0.5 Å off the site, and one N atom has moved 1.9 Å off its site. At a charge of +1 the defect has the localised hole. 65% of its orbital is on one N, with 14% on one O nearby. The N's 3 bonds to Si, of 1.72 Å, lengthen by 0.06 Å. Farther out, two O at 2.54 to 2.70 Å move most, by 0.11 to 0.14 Å.", "At a charge of −2 the defect can capture a hole from the valence-band top, which frees 5.31 eV. The atoms then rearrange, by 11.6 amu^½ Å in mass-weighted distance, and give 2.95 eV to phonons, so the emission peaks at 2.36 eV. Of that relaxation, 0.18 eV is the correction for the cell's size, mostly for the ions' polarisation beyond it. The motion and its forces are only those within the cell. An atom moves by 1.5 Å or more, so that distance is too long if a like site lies nearer. By the forces that set off that motion, the phonons' mean energy is 41 meV, and so the Huang–Rhys factor is 72. That makes the band 0.82 eV wide at half its height in the cold, and 1.01 eV at 300 K. The two states' parabolas cross 0.47 eV up, which is the classical barrier to capture without light. Any error in HSE06's gap passes into these energies. This capture is at the level (−1/−2), 5.31 eV above the valence-band top and 1.29 eV below the conduction-band bottom. That isn't among the levels above, since the state at a charge of −1 misses being stable by 0.14 eV where it comes nearest. In that state, with one unpaired electron and 86% of the atoms' spin on one Zr, it has 1 O at 1.97 Å and 3 N at 2.08 to 2.13 Å, where Si had 1 O at 1.62 Å and 3 N at 1.72 Å, and lies 0.4 Å off the site, and one O atom has moved 0.9 Å away from the defect's site. One pair of parabolas doesn't describe so long a move, so the phonons' energy, the Huang–Rhys factor and the barrier can't be trusted. This isn't the light of a transition within Zr's own d or f shells, which wasn't calculated. The hole is taken from its band's edge, though by this method it first traps itself in this crystal, by 0.26 eV, which would lower the zero-phonon line by as much. In our tests in GaN, this method's emission peaks were 0.15 to 0.9 eV too low.", "By this method a hole also traps itself in the perfect crystal, by 0.26 eV, so no more than the rest of its depth binds it to the defect.", "With the Fermi level at the valence-band top, the formation energy is 4.12 eV at a charge of +2. By these runs that charge is never stable, and in a larger cell the defect may not keep it.", "N₂ and O₂ are taken as no richer than at 1000 K and 1 bar, and all else is at 0 K. The supercell's shape and volume were held, and the strain around this Zr reaches its images, so the formation energies may be too high or too low.", "The size correction reaches 3.9 eV in the first supercell, so the energy at a charge of −3 and −4 is less sure. Each charge's spin was chosen at a k-point that splits degenerate levels, and in PBEsol unless another came close there, so a higher one may be the true one. An electron that might trap itself beside it wasn't sought. Only the nearest neighbours are listed, so longer bonds may be left out. HSE06 often makes so wide a gap too narrow, by a few tenths of an eV or, in the widest, by over 2 eV, so levels may lie further from one edge or both than is given, and one just inside the true gap may be missed. The edges' error also passes into the formation energies of charged states, and of those with a shallow or localised carrier.", "The functionals r²SCAN and DD-RSH-CAM agree that this defect can turn positive (a donor level) or negative (an acceptor level), but not on its charges: in r²SCAN it is stable at a charge of +1, 0 and −2; in DD-RSH-CAM at +1, 0, −2 and −3. A level counts here however deep it is, and needn't dope the crystal. Further charges may be stable in DD-RSH-CAM. The defect has no settled list of charges in HSE06. Of the levels that can be compared, (+1/0) differs most: r²SCAN and DD-RSH-CAM put it 8% and 12% of the way up their gaps, and differ by 4% of the gap. Levels that aren't settled in HSE06 are left out of this comparison, and the functionals may differ more on those. These results aren't independent: each hybrid starts from r²SCAN's structures and spins and tries no other charge, and r²SCAN takes HSE06's band edges.", "Across a series of dopants on Si's site in this crystal, r²SCAN, HSE06 and DD-RSH-CAM mostly agree on the trend of the levels that all three give as values. Among 9 dopants, 36 pairs of those levels have the same charges and lie at least 5% of the gap apart in some functional, and all three put 34 of these pairs in the same order. That leaves out any level that one of them doesn't settle, on which they may agree less. On whether a dopant can turn positive, negative, both or neither anywhere in the gap, they agree for 6 of the 7 whose stable charges all three give."]}, "run_times": {"this_property": ["Our DFT code, r²SCAN single point (10 atoms, 72 k-points): 4 s on 4 vCPUs (AMD EPYC).", "Our DFT code, HSE06 single point with band energies (10 atoms, 60 k-points, bands at 2 k-points): 28 s on 16 vCPUs (AMD EPYC).", "Our DFT code, r²SCAN single point with band energies (10 atoms, 180 k-points, bands at 4 k-points): 5 s on 4 vCPUs (AMD EPYC).", "Our DFT code, r²SCAN DFPT Γ-point phonons, permittivity and Born charges with their ground state (10 atoms, 72 k-points, further k-points of its own for the field's response): 14 s on 16 vCPUs (AMD EPYC).", "pydefect, finite-size charge corrections, 57 runs: 2 to 4 s each on 4 vCPUs, summing to 2.4 min.", "Its runs, timed or not, include those on the perfect crystal, and any on an element, but not those behind its hull of competing phases."]}}